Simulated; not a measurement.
{"material": "amorphous SiO₂/largely crystalline HfO₂ with an oxide layer of 75% Ba and 25% Ga", "family": "dipole layers between amorphous silica and largely crystalline hafnia", "design": {"dopant": "Ba", "codopant": "Ga", "share": 25}, "added_cations_1e14_per_cm2": {"Ba": 5.44, "Ga": 1.81}, "method": "Learned potentials made this structure. NEP89 quenched the two films, and PET-MAD relaxed them, and then, with every mass set to 25 u, melted the middle of the stack at 5000 K, held it at 3200 K for 4.5 ps, cooled it to 1400 K in 9 ps and then to 100 K, and relaxed it. r²SCAN in our DFT code at 500 eV (PAW, Γ point, dipole correction) then relaxed it for up to 12 steps, towards 0.12 eV/Å. Atoms tagged 0 stayed where the potentials put them, and those tagged 2 moved as one body. The undoped stacks' and crystalline oxides' values were calculated beforehand in our DFT code, with the same PAW files. A threshold shift is the vacuum step of a blank, which is the same stack with a layer of HfO₂, less this stack's.", "check_against_measurements": {"summary": "This method missed its check against measured shifts twice. At first, against the stack with no layer, only three of La, Al, Y, Mg and Sc had the right sign, where four were asked. The blank was brought in after that, and Ti, Ta, Sr and three lanthanides were tried, the last with Y standing in for them in the melt. Differences between layers were then 0.32 V off (root mean square), where 0.25 was allowed and predicting no change gives 0.44. Against the blank, ten of the 11 shifts were too negative, and two of the three measured as positive weren't reproduced. The most negative shift was about twice the largest reported for it, and for the four new elements with negative measured shifts, differences were no better than predicting none. So the check supports a large change's direction, and not its size. Most measured doses are unknown, and two values are inferred from abstracts. The other elements, and the gap, thickness and energy, are unchecked.", "properties": {"threshold shift": {"bar": "missed, with differences between layers 0.32 V off, where 0.25 was allowed and predicting no change gives 0.44, and two of three measured positive shifts not reproduced", "least_change_taken_as_resolved": "0.75 V"}}}, "limits": "There is no silicon channel, gate metal or fixed charge, and the layer was put at the interface by hand. The potentials have no explicit long-range electrostatics. PET-MAD's energies favour large dipoles more than r²SCAN's do, so it probably exaggerates differences between layers. The slab's free faces can set its gap. The melt's height is fixed by an assumed volume for each oxide, which the added thickness mostly repeats.", "zero_of_the_shifts": "The blank only adds HfO₂ to HfO₂, which should shift nothing, yet its vacuum step lies 0.26 ± 0.05 V from that of the stack with no layer, for an unknown cause. So the zero of these shifts is unsure by about that much, and those from the blank were mostly more negative than the measured ones.", "cells": 128, "threshold_shift_V": {"mean": -0.986, "standard_error": 0.088}, "added_thickness_angstrom": {"mean": 2.858, "standard_error": 0.026}, "slab_gap_r2SCAN_plus_HSE06_opening_eV": {"mean": 4.658, "standard_error": 0.061}, "energy_per_cation_from_crystalline_oxide_eV": {"mean": -1.167, "standard_error": 0.03}, "single_cells_shifts_V": [-1.78, -0.53, -1.47, -0.14, -1.88, -0.13, -3.62, -1.74, -0.67, -1.21, -0.53, -1.49, -2.06, -1.28, -1.07, -0.44, -0.65, -1.63, -0.25, -0.36, -1.63, -0.36, 0.26, -1.55, -0.79, -0.47, -1.25, -1.09, 0.23, -2.71, 0.37, -1.75, -2.22, -0.43, -1.63, -0.4, -0.68, -2.88, -0.7, 0.51, -0.64, 0.96, -1.67, -1.41, -2.01, -0.35, -0.23, -1.23, 0.36, -1.22, -0.16, -0.69, -1.33, 0.05, 0.27, -2.11, -2.13, -1.44, -0.97, -3.1, -2.74, -1.18, -1.86, -2.1, 0.13, 0.86, -0.21, -1.33, -2.69, -0.58, -1.63, -0.74, -0.82, -1.34, -1.36, -0.65, -1.27, -1.58, -2.09, -1.02, -1.54, -1.66, -1.37, -2.76, -0.08, -1.32, 0.07, -0.0, -1.38, -2.39, -0.59, -0.51, 0.18, -0.29, -0.6, -0.98, -1.12, -0.98, -1.9, -1.55, -1.33, -2.9, 0.67, -1.84, -0.54, -1.92, -0.78, -0.24, 2.28, -1.62, 1.26, -0.57, -1.49, -2.39, 0.47, -1.25, -0.33, -1.51, -0.85, -0.68, -1.57, -0.83, 2.41, -0.65, -0.69, -1.61, 0.16, -1.68], "report": "Means over 128 cells, each ± its standard error. Learned potentials melted, quenched and relaxed them, and r²SCAN relaxed their middles further.\nThreshold shift from the blank: −0.99 ± 0.09 V. Single cells scatter by 0.99 V, with quartiles of −1.62, −1.05 and −0.39 V.\nThat is a dipole of −0.36 ± 0.03 D for each added cation, counted positive where the hafnia's side is positive.\nFrom the stack with no layer, the shift would be −0.72 ± 0.09 V. The check against measurements didn't settle which zero is better.\nFormal ionic charges on the same atoms, with no electronic screening, would give −1.02 ± 0.33 V from the blank.\nIn 4 of the cells, HSE06 at fixed atoms moves the shift by −0.00 ± 0.02 V. That isn't included.\nNo measured shift was compared for Ba.\nNo measured shift was compared for Ga.\nBa: effective coordination number 5.5, with Ba–O bonds of 2.70 Å. Of its oxygens, 53% also bind Si and 52% Hf. Its depths have a standard deviation of 2.1 Å.\nGa: effective coordination number 4.0, with Ga–O bonds of 1.86 Å. Of its oxygens, 34% also bind Si and 59% Hf. Its depths have a standard deviation of 1.8 Å.\nAgainst the stack with no layer, Si–O–Si bridges change by −1.2 ± 0.2 a cell, and oxygens on just one Si by +2.6 ± 0.3. Against the blank, whose HfO₂ itself opens about two bridges, they change by +0.8 ± 0.2 and −1.5 ± 0.3.\nCells with an O–O bond: 1.\nThickness added to the stack with no layer: +2.86 ± 0.03 Å. The melt was held 2.87 Å taller, by an assumed 39.5 Å³ for each added cation with its oxygen, so this thickness mostly repeats an input.\nGap of the whole slab: 4.66 ± 0.06 eV, against 5.09 in the blank. It is r²SCAN's mean of 3.68 eV, plus the 0.98 eV that HSE06 adds in 4 of the cells.\nIn r²SCAN the highest filled state lies 93% on O, with 22% in the two unmelted outer layers. In r²SCAN the lowest empty state lies 56% on O, 20% on Hf, 11% on Si, 9% on Ba, with 42% in the two unmelted outer layers. A state's shares are as our DFT code divides it among the atoms, and another division would give other shares.\nEnergy to take in a cation from BaO (space group 225, relaxed in r²SCAN in VASP) and Ga₂O₃ (space group 12, relaxed in r²SCAN in VASP): −1.17 ± 0.03 eV. It includes what the fast quench leaves in the glass.\nr²SCAN's root mean square force on the melted atoms was 0.26 eV/Å before it relaxed them. The largest force left in a cell has a median of 0.10 eV/Å, and is at most 2.17.", "run_times": ["melt and quench of 2 cells with the learned potential PET-MAD, 64 runs (161 atoms): 2,061 to 5,702 s each on 4 vCPUs (AMD EPYC, Intel Xeon).", "r²SCAN relaxation in our DFT code, 128 runs (161 atoms): 118 to 1,322 s each on 16 vCPUs (AMD EPYC, Intel Xeon).", "HSE06 single point in our DFT code, 4 runs (161 atoms): 533 to 965 s each on 16 vCPUs (AMD EPYC, Intel Xeon)."]}